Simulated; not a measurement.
{"formula": "TiGe2O6", "space_group": "C2/c", "property": "surface energy and band edges", "of": {"face": "(1 0 0)", "terminations": ["2 O, with Ge at 0.63 Å beneath it as cut", "O, with Ti at 1.01 Å beneath it as cut"]}, "method": {"name": "r²SCAN on a slab, with HSE06 for the band edges that are marked so", "program": "dft", "known_error": "In our tests on ten faces, ionisation energies were on average 0.4 eV off in HSE06 and 0.8 in r²SCAN, and up to 1.1 and 1.7 too low (MgO), and seven faces' affinities 0.3 and 0.4 eV off on average, and up to 0.9 and 1.2; the surface energy is untested."}, "notes": ["The band edges are the crystal's own, and leave out the face's states in the gap, which either side may hold.", "The cut breaks 4.1 Ge–O (1.77 Å) and 4.1 Ti–O (1.82 Å) bonds per nm², for the two new faces together.", "The slab's two sides differ, so its energy and stress are their means, and any pair of numbers is in the order of the terminations.", "The slab is bare and stoichiometric. A learned potential (PET-OMat) chose its cut and starting positions, from which r²SCAN relaxed it, with its middle held. A reconstruction may have been missed.", "The remaining notes are on the crystal's structure and ground state.", "In a wide-gap oxide of Ti, V, Nb, Ta, Mo or W, the gap in r²SCAN is typically 0 to 15% below the measured edge of absorption, by our tests."], "caution": "Some of these results are doubtful; see the notes after them.", "values": {"mean_surface_energy_J_per_m2": 0.6, "ionisation_energy_eV": [8.34, 8.46], "electron_affinity_eV": [4.53, 4.65], "ionisation_energy_hse06_eV": [9.22, 9.33], "electron_affinity_hse06_eV": [4.1, 4.2], "filled_surface_states_above_valence_top_eV": 0.3, "mean_tensile_surface_stress_averaged_over_directions_N_per_m": 1.7, "outer_atoms_move_out_from_slab_middle_A": [{"O": {"least": 0.05, "greatest": 0.16}}, {"O": -0.08}]}, "structure": {"cell": {"a": 9.968, "b": 8.89, "c": 5.554, "beta": 109.84}, "sites": [["Ti", "4e", 0, 0.1019, 0.25], ["Ge", "8f", 0.2049, 0.4139, 0.2571], ["O", "8f", 0.1075, 0.0681, 0.6252], ["O", "8f", 0.1346, 0.4768, 0.9442], ["O", "8f", 0.1418, 0.23, 0.2448]], "relaxed_in": "r²SCAN", "starting_structure": "a calculated one from the Alexandria database", "slab": {"atoms": 90, "thickness_A": 23.4, "surface_cell": {"a": 5.55, "b": 8.89, "gamma": 90.0}}}, "ground_state": {"method": "r²SCAN", "program": "dft", "energy_above_hull_meV_per_atom": 51, "magnetic_order": "none"}, "notes_on_the_results": {"notes": ["Relaxing forms new Ge–O bonds of 1.76 Å in place of severed ones.", "It moves O atoms by up to 1.3 Å, so the values are of a face that has rearranged, and may no longer end as it was cut.", "The surface energy isn't converged with thickness: a thinner slab gives 0.66 J/m².", "The surface stress isn't converged with thickness: a thinner slab gives 1.4 N/m.", "Another cut of this face gives 0.71 J/m²."]}, "run_times": {"this_property": ["The learned potential PET-OMat, first guess at the structure, which DFT may not use (18 atoms): 7 s on 4 vCPUs (Intel Xeon).", "The learned potential PET-OMat, screening and relaxations of candidate slabs, 4 runs: from 3.3 min (at most 128 atoms, 1 face) to 10 min (at most 128 atoms, 13 faces) on 16 vCPUs (AMD EPYC), summing to 23 min.", "r²SCAN relaxation in a fixed cell, 8 runs (cell with vacuum): from 12 s (54 atoms, 9 k-points, 6 steps) to 61 s (90 atoms, 9 k-points, 8 steps) on 16 vCPUs, summing to 3.7 min.", "r²SCAN single point, 12 runs (cell with vacuum): from 8 s (36 atoms, 12 k-points) to 30 s (90 atoms, 12 k-points) on 16 vCPUs, summing to 3.3 min.", "r²SCAN single point, 4 runs: from 10 s (18 atoms, 48 k-points) to 14 s (18 atoms, 72 k-points) on 4 vCPUs, summing to 45 s.", "r²SCAN single point with band energies, 4 runs (cell with vacuum): from 47 s (54 atoms, 12 k-points, bands at 29 k-points) to 88 s (90 atoms, 12 k-points, bands at 22 k-points) on 16 vCPUs, summing to 4.4 min.", "r²SCAN single point with band energies, 2 runs (18 atoms, bands at 1 k-point): 5 s (30 k-points) and 5 s (36 k-points) on 4 vCPUs (AMD EPYC).", "HSE06 single point with band energies (18 atoms, 30 k-points, bands at 3 k-points): 22 s on 16 vCPUs (Intel Xeon).", "HSE06 single point, 4 runs (cell with vacuum): from 30 s (54 atoms, 4 k-points) to 51 s (54 atoms, 6 k-points) on 16 vCPUs, summing to 2.7 min.", "Together these used 10 vCPU-hours.", "These runs were for 4 cuts of its faces together."]}}